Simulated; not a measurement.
{"property": "binding of a point defect to a dislocation", "host": "ZnO", "host_structure": "wurtzite", "dislocation": "perfect basal screw dislocation", "burgers_vector": "1/3⟨11-20⟩, 3.24 Å long", "line": "⟨11-20⟩", "form": "shuffle set, in the middle of a six-membered ring (rings as seen along the line)", "defect": "As in place of O", "series": ["Substitutes for O, and its vacancy, at the perfect basal screw dislocation (shuffle set) in ZnO, by defect", "As in place of O at the dislocations of ZnO, by dislocation"], "definition": "The defect's energy in the perfect crystal less that at its best place found at the core, each over the same cell without it, so that a positive value means attraction. The defect is defined by the atoms added and removed, and may take any shape. The main value has the Fermi level at the middle of each method's own gap, and on each side the charge that HSE06 makes stable there, among those found. The cores' own bands keep their filling. The guest has left its site and is bonded to three or more O, as when it changes places with a neighbour, but only in the perfect crystal. No start had the guest and that neighbour far apart, which may be lower still.", "cell": "A periodic cell of 576 atoms, 12.9 Å long along the line, has two straight dislocations of opposite sign. Each lies 16 Å from the nearest other, and the cell was strained to cancel its mean stress, except along the line. They were begun undissociated, and the cell is too small for widely split partials. One dislocation takes the defect.", "method": "Plane-wave PAW DFT in our DFT code, at 0 K, with no vibrations or spin–orbit coupling. Every run has a cutoff of 330 eV (the middle of its fade, and below the program's default for many elements) and Gaussian smearing of 0.01 eV. r²SCAN relaxed the structures, at its own lattice. The values in HSE06 and a dielectric-dependent r²SCAN hybrid (23.0% exact exchange, which is 1/ε∞ in r²SCAN) are single points on those. Each supercell's energy follows our DFT code's search for lower electronic states, magnetic ones included. The reference is a perfect supercell of 576 atoms with the same length along the line. Forces are under 0.02 eV/Å, at the k-point (¼, ¼, ¼). Charged cells have Kumagai and Oba's correction, with r²SCAN's static permittivity (a mean of 9.1), and the two cells are aligned by the potential at the atoms farthest from the cores. A charge counts only where our own test finds its carriers bound to the defect, and not spread through the cell or along a core. A carrier that only a hybrid's own relaxation would trap is missed.", "search": "At the core the learned potential PET-MAD made 58 relaxations, from unlike sites and from random leaps. At each charge of the main search another learned potential relaxed 38 starts. DFT relaxed 43 structures: the lowest of those and some sites picked for their strain or bonding, and at other charges its own lowest, and some in which the guest had changed places with a neighbour, on selected bonds only. The perfect crystal was searched likewise, with 22 in DFT, some from such a change of places.", "known_errors": "This kind of calculation missed its small check against measurements. In Si, r²SCAN binds neutral O 44% and neutral B 90% more strongly than measured, and neutral Au 53% more weakly, though measurements average over sites. A weaker check of sites, mostly against images of nitride alloys, passed with 9 of 10: in eight cases in GaN, AlN and diamond (four from one experiment) r²SCAN puts the solute on the observed side of the core, as its size alone would, and in GaN it picks the dislocation that gathers more Al, but not the one that gathers more Mg. Binding energies in other hosts, and the charge levels, are unchecked. In 15 repeats, a cell with 1.8 times the atoms changed r²SCAN's binding by 0.025 eV (3%) on average, and by up to 0.08 eV (20%) for a charged dopant in GaAs. In 5, a longer line changed it by 0.016 eV (1%) on average. In 29 random cases, two searches from different seeds, one twice as wide and neither with exchanges of atoms, gave main values within 0.05 eV in 25. For a vacancy and an interstitial in SiC they differed by 0.6 and 0.7 eV (19 and 66%). In 6 cases the energy at some charge differed by over 0.1 eV, so the other charges and the levels are less sure. On 67 bindings in 14 semiconductors, r²SCAN in VASP differed by 0.024 eV (2%) on average, and at most by 0.18 eV (43%), for Cu in InP. That leaves out five in which VASP ended in another spin state, and those in which it gave no value. In 58 tests of r²SCAN, PBEsol and RPBE on small cells, these settings gave forces within 0.5% of those at 600 eV with the default cores.", "doubts": ["Some of these results are doubtful; see the notes after them."], "charge": {"at_the_core": 3, "in_the_perfect_crystal": 3}, "binding_energy_eV": {"r²SCAN": 2.68, "HSE06": 2.93, "dielectric-dependent r²SCAN hybrid": 3.25}, "by_charge": {"+5": {"r²SCAN at the core": "3 O at 1.77–1.79 Å, 0.0 μB, and metastable, as freeing carriers to a band gains 0.70 eV", "r²SCAN in the perfect crystal": "3 O at 1.79–1.80 Å, 0.0 μB"}, "+3": {"binding_eV": {"r²SCAN": 2.68, "HSE06": 2.93}}, "+2": {"r²SCAN at the core": "1 O at 1.85 Å, 1.0 μB", "r²SCAN in the perfect crystal": "1 O at 1.92 Å, 1.0 μB", "binding_eV": {"r²SCAN": 2.27}}, "+1": {"r²SCAN in the perfect crystal": "4 Zn at 2.38–2.43 Å, 2.0 μB", "binding_eV": {"r²SCAN": 1.84, "HSE06": 2.34}}, "0": {"r²SCAN at the core": "4 Zn + 2 O at 2.37–2.90 Å, 1.0 μB", "r²SCAN in the perfect crystal": "4 Zn at 2.32–2.34 Å, 1.0 μB", "binding_eV": {"r²SCAN": 1.16, "HSE06": 1.34}}, "−1": {"r²SCAN at the core": "5 Zn at 2.35–2.70 Å, 0.0 μB", "r²SCAN in the perfect crystal": "4 Zn at 2.28–2.29 Å, 0.0 μB", "binding_eV": {"r²SCAN": 1.02, "HSE06": 1.18}}}, "charge_levels": {"about": "Transitions between the charges that count, in eV above the perfect crystal's valence edge, so with no shallow, hydrogen-like ones. HSE06 has only the charges that r²SCAN makes stable, or nearly so, in or near its gap, at the core or in the crystal. The core's are given only within the window in which the clean core stays neutral, as judged by the clean array's bands and by opening a bond to trap two carriers, with like trials of one.", "r²SCAN": {"crystal's_gap": 1.26, "in_the_perfect_crystal": {"+5/+3": 0.23, "+3/+1": 0.27, "+1/0": 0.54, "0/−1": 1.13}, "window": [0.01, 1.19], "at_the_core": {"+3/+1": 0.69}, "binding_eV_with_the_Fermi_level_at_the_window's_ends": [1.14]}, "HSE06": {"crystal's_gap": 2.54, "in_the_perfect_crystal": {"+5/+3": 1.19, "+3/+1": 1.3, "+1/0": 1.32, "0/−1": 1.98}, "window": [0.03, 2.46], "at_the_core": {"+5/+3": 0.53, "+3/+1": 1.6}, "binding_eV_with_the_Fermi_level_at_the_window's_ends": [1.62, 1.18]}}, "by_place": {"about": "r²SCAN's binding at each unlike place that it relaxed, with the charge −1 there and in the perfect crystal. It leaves out 3 where the defect didn't hold that charge or the other dislocation changed, which may be lower. Where the guest has left its site, x and y are its own, and the volume is that site's.", "columns": ["x from the core's middle (Å)", "y", "the clean site's volume (% over the crystal's)", "nearest atoms", "binding (eV)"], "rows": [[0.7, 1.0, 0.6, "5 Zn at 2.35–2.70 Å", 1.02], [-0.8, -1.5, -0.6, "5 Zn at 2.34–2.48 Å", 0.95], [-9.4, -6.7, -0.3, "4 Zn at 2.28–2.29 Å", -0.04, "between the dislocations"]]}, "structures_in_r²SCAN": {"about": "Of the main states. Atoms are given in Å from the guest, with z along the line, and at the core y normal to (0001). The crystal's nearest neighbours are 1.97 Å apart. A Löwdin charge depends on its basis, and suits only a comparison of the two places.", "clean_core": {"period_ang": 3.24, "in_6.47_ang_of_line": {"rings_of_3_4_5_or_7_atoms": {}, "atoms_without_their_four_usual_neighbours": {}}, "shortest_and_longest_bonds_ang": {"Zn–O": [1.96, 2.06]}, "least_and_greatest_bond_angle_deg": [88, 132]}, "at_the_core": {"ang_from_the_core's_middle": 1.8, "clean_site's_Voronoi_volume_percent_over_the_crystal's": -1.8, "clean_site's_neighbours": {"Zn": 4}, "electron's_potential_energy_at_the_clean_site_over_the_far_atoms'_eV": 0.12, "ang_off_its_site": 1.47, "host_atoms_that_moved_over_0.3_bonds": 4, "Lowdin_charge_e": 0.24, "moment_added_to_the_cell_muB": 0.0, "charge_correction_eV": 0.83, "atoms": ["As 0.00 0.00 0.00", "O -0.02 1.75 0.56", "O 1.76 -0.52 -0.10", "Zn -0.10 -0.92 2.15", "Zn -0.02 0.20 -2.43", "Zn -1.12 2.69 -0.93", "Zn 2.75 0.04 1.65", "Zn 1.84 2.63 0.26", "Zn 1.73 -2.65 -0.65", "O -0.14 -3.08 -1.19", "O -0.12 2.13 -2.53", "Zn 2.76 0.06 -1.84", "Zn -3.38 0.16 -0.17", "Zn -1.12 -3.17 0.48"]}, "in_the_perfect_crystal": {"nearest_atoms": "3 O at 1.82–1.83 Å", "ang_off_its_site": 1.88, "host_atoms_that_moved_over_0.3_bonds": 1, "Lowdin_charge_e": 1.08, "moment_added_to_the_cell_muB": 0.0, "charge_correction_eV": 0.86, "shape": "The guest has left its site and is bonded to O, as when it changes places with a neighbour.", "atoms": ["As 0.00 0.00 0.00", "O 1.74 -0.49 0.18", "O -0.74 -0.49 1.59", "O 0.08 1.82 0.17", "O 0.04 -3.19 0.05", "Zn -0.91 2.65 -1.55", "Zn -0.90 -2.66 1.68", "Zn 2.88 0.05 -1.56", "Zn 1.92 -2.65 0.09", "Zn -2.82 0.05 1.69", "Zn 2.00 2.67 0.13", "Zn -0.91 2.67 1.80", "Zn 0.11 0.07 3.38", "Zn 2.90 0.07 1.82", "Zn 0.25 0.16 -3.41", "Zn -0.91 -2.98 -1.60", "Zn -1.72 -1.07 -2.88", "Zn -3.20 0.22 -1.49"]}}, "notes_on_the_results": {"doubts": ["Atoms over two bonds from the defect moved by up to 0.7 Å, so the core has shifted or been rebuilt, and the value holds for one defect in each 13 Å of line."]}, "run_times": ["r²SCAN relaxation of the host alone in the dipole's cell, with a search for lower electronic states, in our DFT code (576 atoms): 30 s on one H100.", "a search of a defect's sites and shapes, with the learned potential PET-MAD, 2 runs (576 atoms): 356 to 679 s each on 16 vCPUs (AMD EPYC, Intel Xeon).", "r²SCAN relaxation of the defect in the dipole's cell, with a search for lower electronic states, in our DFT code, 43 runs (576 atoms): 30 to 80 s each on one H100.", "relaxations with a learned potential, and not DFT, 12 runs (576 atoms): 6 to 30 s each on one shared H100.", "r²SCAN relaxation of the host after the guest has left, in the dipole's cell, with a search for lower electronic states, in our DFT code, 8 runs (576 atoms): 37 to 73 s each on one H100.", "HSE06 single point of the defect in the dipole's cell, with a search for lower electronic states, in our DFT code, 5 runs (576 atoms): 66 to 82 s each on one H100.", "HSE06 single point of the host alone in the dipole's cell, with a search for lower electronic states, in our DFT code (576 atoms): 65 s on one H100.", "r²SCAN relaxation of carriers that the clean core traps, in the dipole's cell, with a search for lower electronic states, in our DFT code, 4 runs (576 atoms): 35 to 72 s each on one H100.", "dielectric-dependent r²SCAN hybrid single point of the defect in the dipole's cell, with a search for lower electronic states, in our DFT code (576 atoms): 90 s on one H100.", "dielectric-dependent r²SCAN hybrid single point of the host alone in the dipole's cell, with a search for lower electronic states, in our DFT code (576 atoms): 84 s on one H100.", "r²SCAN relaxation of the host alone in the perfect supercell, with a search for lower electronic states, in our DFT code (576 atoms): 26 s on one H100.", "r²SCAN relaxation of the defect in the perfect supercell, with a search for lower electronic states, in our DFT code, 22 runs (576 atoms): 33 to 257 s each on one H100.", "HSE06 single point of the defect in the perfect supercell, with a search for lower electronic states, in our DFT code, 5 runs (576 atoms): 67 to 108 s each on one H100.", "HSE06 single point of the host alone in the perfect supercell, with a search for lower electronic states, in our DFT code (576 atoms): 68 s on one H100.", "dielectric-dependent r²SCAN hybrid single point of the defect in the perfect supercell, with a search for lower electronic states, in our DFT code (576 atoms): 83 s on one H100.", "dielectric-dependent r²SCAN hybrid single point of the host alone in the perfect supercell, with a search for lower electronic states, in our DFT code (576 atoms): 78 s on one H100."]}